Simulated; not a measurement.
{"material": "amorphous SiO₂/largely crystalline HfO₂ with an oxide layer of 75% B and 25% Ce", "family": "dipole layers between amorphous silica and largely crystalline hafnia", "design": {"dopant": "B", "codopant": "Ce", "share": 25}, "added_cations_1e14_per_cm2": {"B": 5.44, "Ce": 1.81}, "method": "Learned potentials made this structure. NEP89 quenched the two films, and PET-MAD relaxed them, and then, with every mass set to 25 u, melted the middle of the stack at 5000 K, held it at 3200 K for 4.5 ps, cooled it to 1400 K in 9 ps and then to 100 K, and relaxed it. r²SCAN at 500 eV (PAW, Γ point, dipole correction) then relaxed it for up to 12 steps, towards 0.12 eV/Å. Atoms tagged 0 stayed where the potentials put them, and those tagged 2 moved as one body. The undoped stacks' and crystalline oxides' values were calculated beforehand in the DFT code, with the same PAW files. A threshold shift is the vacuum step of a blank, which is the same stack with a layer of HfO₂, less this stack's.", "check_against_measurements": "This method missed its check: for six elements, differences between mean shifts were 0.32 V off, where 0.25 was allowed and predicting no change gives 0.44. That supports a large change's direction, and not its size. The other quantities are unchecked. No measured shift was compared for B. No measured shift was compared for Ce.", "limits": "There is no silicon channel, gate metal or fixed charge, and the layer was put at the interface by hand. The potentials have no explicit long-range electrostatics. PET-MAD's energies favour large dipoles more than r²SCAN's do, so it probably exaggerates differences between layers. The slab's free faces can set its gap. The melt's height is fixed by an assumed volume for each oxide, which the added thickness mostly repeats.", "note": "This is one small glass. Its step scatters from glass to glass by 0.6 to 1.2 V, depending on the layer, so only the mean of many is a prediction. A state's shares are as the DFT code divides it among the atoms, and another division would give other shares.", "zero_of_the_shifts": "The blank only adds HfO₂ to HfO₂, which should shift nothing, yet its vacuum step lies 0.26 ± 0.05 V from that of the stack with no layer, for an unknown cause. So the zero of these shifts is unsure by about that much, and those from the blank were mostly more negative than the measured ones.", "threshold_shift_of_all_cells_V": {"mean": -0.508, "standard_error": 0.073, "cells": 122, "mean_from_the_stack_with_no_layer": -0.241}, "r2SCAN": {"vacuum_step_hafnia_less_silica_eV": -1.465, "slab_gap_eV": 1.557, "highest_filled_state_shares": {"O": 0.94, "Si": 0.01, "Hf": 0.03, "B": 0.02, "Ce": 0.01}, "lowest_empty_state_shares": {"O": 0.04, "Si": 0.0, "Hf": 0.0, "B": 0.0, "Ce": 0.96}, "threshold_shift_V": 0.048, "largest_force_left_eV_per_angstrom": 0.059, "dopants": {"B": {"effective_coordination_number": 3.12, "oxygen_bond_angstrom": 1.389, "share_of_its_oxygens_on_Si": 0.11, "share_of_its_oxygens_on_Hf": 0.94}, "Ce": {"effective_coordination_number": 5.84, "oxygen_bond_angstrom": 2.293, "share_of_its_oxygens_on_Si": 0.33, "share_of_its_oxygens_on_Hf": 0.73}}, "Si_O_Si_bridges": 43, "oxygens_on_one_Si": 11, "O_O_bonds": 0}, "structure_from_the_learned_potentials": {"cell_angstrom": [10.5, 10.5, 29.0], "elements": "O O O O O O Si O O O O O Si Si O O Si O O Si O O Si Si O O O Si O Si Si O O O O O Si O O O Si O O Si Si Si O Si Si Si Si Si O O Si Si O O O O O Si O O Si O O O O O O O Hf O Hf Hf O Hf Hf Hf O Hf O O O O O O O Hf Hf O Hf Hf O O O O Hf O O O Hf O O O O Hf O O O O O Hf O O O Hf Hf Hf O Hf O O O Hf Hf O O O O O O O O O O Hf Hf O O O Hf O O B B O O O B B Ce O O O Ce O B O B O O O O", "tags": "110111010000111101000011111101010110011010100010111110011111100110000001211121212222122121212111212211212112111221112111122221221122122221211122111111111111111111111", "positions_angstrom": [[8.717, 4.063, 10.934], [3.929, 3.318, 12.48], [5.738, 10.232, 6.33], [5.628, 7.671, 11.039], [1.339, 8.876, 13.677], [8.05, 1.56, 11.736], [6.43, 6.566, 7.558], [0.013, 5.754, 11.344], [1.25, 0.537, 7.443], [0.655, 1.933, 5.323], [3.642, 8.702, 6.768], [6.142, 5.999, 9.08], [5.275, 2.116, 16.494], [4.982, 6.57, 10.05], [10.045, 1.358, 9.125], [5.375, 0.35, 13.125], [0.728, 7.141, 7.959], [4.423, 2.665, 9.849], [9.621, 7.134, 5.412], [8.644, 1.46, 8.297], [10.139, 5.967, 7.716], [3.02, 0.403, 5.65], [4.725, 3.676, 11.108], [8.978, 5.429, 11.756], [7.59, 9.429, 11.677], [6.295, 3.453, 11.36], [10.422, 8.372, 11.545], [2.578, 7.972, 13.166], [0.461, 9.756, 5.217], [8.22, 0.177, 12.517], [0.999, 1.764, 8.48], [4.386, 5.234, 10.765], [2.16, 6.698, 7.307], [1.053, 7.339, 9.494], [4.06, 2.64, 17.535], [4.944, 6.432, 6.844], [1.363, 0.512, 5.826], [7.673, 2.377, 9.246], [6.338, 5.58, 14.834], [7.773, 0.113, 8.071], [3.703, 1.239, 9.551], [8.379, 9.39, 5.901], [8.762, 5.222, 13.327], [7.14, 9.61, 6.958], [4.124, 10.233, 6.707], [3.674, 7.267, 7.479], [3.776, 9.023, 12.831], [10.28, 2.947, 6.307], [0.794, 7.12, 11.045], [10.339, 8.898, 13.08], [3.198, 2.473, 13.672], [7.683, 2.84, 10.805], [9.383, 2.445, 17.747], [0.056, 8.493, 7.364], [9.87, 8.713, 5.911], [3.987, 0.072, 12.369], [8.885, 2.043, 15.26], [1.274, 2.831, 17.401], [6.106, 3.424, 15.711], [2.844, 1.037, 13.009], [6.705, 7.768, 13.425], [9.252, 5.818, 6.36], [8.962, 2.128, 6.845], [4.002, 0.219, 10.766], [7.023, 7.893, 11.838], [9.746, 4.379, 5.716], [3.961, 7.389, 9.074], [6.796, 8.162, 7.621], [7.65, 5.815, 6.766], [4.055, 0.388, 8.201], [0.745, 3.134, 7.623], [2.144, 1.72, 9.574], [5.247, 6.718, 22.253], [10.467, 7.182, 18.118], [8.048, 3.4, 16.631], [3.413, 6.929, 16.219], [5.246, 2.834, 23.726], [6.886, 8.397, 19.734], [3.497, 4.13, 23.356], [2.629, 3.606, 16.177], [1.747, 2.834, 23.728], [6.998, 9.381, 23.353], [10.497, 0.351, 21.967], [6.997, 2.88, 21.772], [8.616, 6.987, 20.116], [5.249, 8.086, 23.724], [5.247, 0.026, 23.778], [5.277, 7.557, 16.574], [3.495, 2.879, 21.771], [8.088, 6.596, 14.593], [3.497, 9.38, 23.353], [7.409, 8.161, 15.915], [6.995, 4.13, 23.356], [6.945, 2.761, 19.615], [5.194, 9.316, 19.537], [7.628, 4.336, 18.496], [3.497, 0.352, 21.964], [9.788, 10.413, 12.866], [8.745, 6.716, 22.254], [0.0, 8.131, 21.767], [1.774, 7.034, 20.222], [8.773, 2.027, 20.162], [10.497, 9.378, 23.355], [1.839, 4.017, 19.833], [3.498, 5.603, 21.967], [2.213, 7.142, 11.825], [1.95, 5.468, 16.669], [1.746, 6.716, 22.252], [10.236, 4.727, 18.942], [2.852, 10.277, 18.112], [5.102, 6.721, 20.037], [8.747, 8.085, 23.725], [8.746, 0.027, 23.783], [0.16, 2.78, 19.386], [1.932, 3.249, 14.334], [0.462, 0.422, 18.502], [10.498, 2.878, 21.774], [8.818, 5.984, 18.303], [0.101, 1.194, 16.625], [3.394, 8.519, 19.62], [4.288, 4.976, 15.867], [5.248, 1.467, 22.253], [3.498, 8.129, 21.769], [1.747, 5.276, 23.779], [5.246, 5.276, 23.78], [3.647, 3.068, 19.587], [1.747, 1.466, 22.255], [8.748, 2.836, 23.728], [8.364, 9.628, 19.469], [5.406, 4.288, 19.976], [8.743, 5.276, 23.782], [6.996, 5.602, 21.966], [2.033, 1.561, 19.834], [7.0, 8.131, 21.768], [1.746, 8.085, 23.723], [6.999, 0.354, 21.966], [1.748, 0.026, 23.781], [1.58, 5.76, 18.698], [10.496, 4.13, 23.358], [1.835, 0.441, 16.069], [7.09, 7.225, 18.056], [8.657, 5.363, 16.296], [8.749, 1.468, 22.257], [10.495, 5.602, 21.968], [3.717, 5.162, 18.781], [6.589, 7.626, 16.837], [1.825, 0.294, 19.086], [6.6, 2.164, 17.64], [7.688, 0.247, 14.112], [2.777, 7.51, 18.037], [2.72, 10.115, 16.687], [5.549, 4.707, 15.405], [10.269, 8.774, 19.588], [5.539, 0.552, 16.094], [5.216, 1.765, 20.122], [3.129, 6.995, 14.285], [5.604, 9.44, 14.784], [3.395, 9.151, 15.997], [4.799, 5.455, 19.566], [9.433, 7.924, 13.964], [8.604, 0.68, 15.08], [1.799, 9.716, 20.066], [9.3, 10.349, 15.878], [4.048, 2.341, 15.097], [8.035, 6.72, 11.331]]}, "structure_after_r2SCAN": {"cell_angstrom": [10.5, 10.5, 29.0], "elements": "O O O O O O Si O O O O O Si Si O O Si O O Si O O Si Si O O O Si O Si Si O O O O O Si O O O Si O O Si Si Si O Si Si Si Si Si O O Si Si O O O O O Si O O Si O O O O O O O Hf O Hf Hf O Hf Hf Hf O Hf O O O O O O O Hf Hf O Hf Hf O O O O Hf O O O Hf O O O O Hf O O O O O Hf O O O Hf Hf Hf O Hf O O O Hf Hf O O O O O O O O O O Hf Hf O O O Hf O O B B O O O B B Ce O O O Ce O B O B O O O O", "tags": "110111010000111101000011111101010110011010100010111110011111100110000001211121212222122121212111212211212112111221112111122221221122122221211122111111111111111111111", "positions_angstrom": [[8.783, 4.101, 10.939], [4.017, 3.353, 12.511], [5.738, 10.232, 6.33], [5.644, 7.662, 11.05], [1.373, 9.008, 13.641], [8.028, 1.613, 11.729], [6.43, 6.566, 7.558], [0.065, 5.82, 11.414], [1.25, 0.537, 7.443], [0.655, 1.933, 5.323], [3.642, 8.702, 6.768], [6.142, 5.999, 9.08], [5.343, 2.192, 16.514], [4.983, 6.574, 10.048], [10.046, 1.348, 9.122], [5.441, 0.399, 13.085], [0.728, 7.141, 7.959], [4.454, 2.63, 9.894], [9.621, 7.134, 5.412], [8.644, 1.46, 8.297], [10.139, 5.967, 7.716], [3.02, 0.403, 5.65], [4.757, 3.698, 11.103], [9.018, 5.478, 11.756], [7.589, 9.465, 11.681], [6.342, 3.564, 11.31], [10.458, 8.443, 11.522], [2.599, 8.057, 13.19], [0.461, 9.756, 5.217], [8.214, 0.232, 12.504], [0.999, 1.764, 8.48], [4.36, 5.238, 10.741], [2.16, 6.698, 7.307], [1.059, 7.34, 9.494], [4.136, 2.73, 17.556], [4.944, 6.432, 6.844], [1.363, 0.512, 5.826], [7.699, 2.412, 9.238], [6.416, 5.688, 14.934], [7.773, 0.113, 8.071], [3.702, 1.228, 9.558], [8.379, 9.39, 5.901], [8.759, 5.286, 13.328], [7.14, 9.61, 6.958], [4.124, 10.233, 6.707], [3.674, 7.267, 7.479], [3.839, 9.078, 12.906], [10.28, 2.947, 6.307], [0.833, 7.181, 11.054], [10.37, 8.988, 13.047], [3.274, 2.528, 13.702], [7.718, 2.902, 10.787], [9.458, 2.526, 17.751], [0.056, 8.493, 7.364], [9.87, 8.713, 5.911], [4.027, 0.113, 12.38], [8.893, 2.12, 15.267], [1.341, 2.905, 17.41], [6.165, 3.521, 15.762], [2.913, 1.087, 13.054], [6.76, 7.788, 13.425], [9.252, 5.818, 6.36], [8.962, 2.128, 6.845], [3.962, 0.194, 10.776], [7.048, 7.914, 11.832], [9.746, 4.379, 5.716], [3.961, 7.389, 9.074], [6.796, 8.162, 7.621], [7.65, 5.815, 6.766], [4.055, 0.388, 8.201], [0.745, 3.134, 7.623], [2.155, 1.733, 9.562], [5.323, 6.824, 22.279], [10.537, 7.255, 18.149], [8.119, 3.484, 16.637], [3.462, 7.017, 16.254], [5.322, 2.94, 23.753], [6.993, 8.494, 19.759], [3.573, 4.236, 23.383], [2.694, 3.688, 16.2], [1.823, 2.94, 23.755], [7.074, 9.487, 23.38], [10.573, 0.457, 21.994], [7.073, 2.986, 21.798], [8.68, 7.065, 20.137], [5.325, 8.192, 23.75], [5.323, 0.132, 23.805], [5.333, 7.633, 16.611], [3.571, 2.985, 21.798], [8.173, 6.666, 14.612], [3.573, 9.486, 23.38], [7.439, 8.268, 15.896], [7.071, 4.236, 23.382], [7.018, 2.848, 19.631], [5.296, 9.402, 19.558], [7.703, 4.415, 18.508], [3.573, 0.458, 21.991], [9.795, 10.49, 12.82], [8.821, 6.822, 22.28], [0.076, 8.236, 21.794], [1.837, 7.137, 20.244], [8.848, 2.132, 20.181], [10.573, 9.484, 23.382], [1.91, 4.099, 19.86], [3.574, 5.709, 21.993], [2.257, 7.248, 11.831], [2.017, 5.544, 16.715], [1.822, 6.822, 22.278], [10.303, 4.81, 18.978], [2.939, 10.354, 18.137], [5.171, 6.816, 20.061], [8.823, 8.191, 23.751], [8.822, 0.133, 23.81], [0.227, 2.87, 19.406], [2.007, 3.307, 14.363], [0.547, 0.476, 18.516], [10.574, 2.984, 21.8], [8.88, 6.058, 18.333], [0.17, 1.263, 16.653], [3.495, 8.605, 19.645], [4.343, 5.068, 15.901], [5.324, 1.573, 22.28], [3.574, 8.235, 21.796], [1.823, 5.382, 23.806], [5.322, 5.382, 23.807], [3.721, 3.159, 19.614], [1.823, 1.572, 22.282], [8.824, 2.941, 23.755], [8.487, 9.703, 19.506], [5.499, 4.386, 19.979], [8.819, 5.382, 23.809], [7.072, 5.708, 21.993], [2.108, 1.645, 19.836], [7.076, 8.237, 21.795], [1.822, 8.19, 23.749], [7.075, 0.46, 21.992], [1.824, 0.131, 23.808], [1.649, 5.841, 18.729], [10.572, 4.236, 23.384], [1.918, 0.532, 16.103], [7.189, 7.354, 18.054], [8.752, 5.456, 16.324], [8.825, 1.573, 22.283], [10.571, 5.708, 21.995], [3.782, 5.259, 18.817], [6.646, 7.73, 16.845], [1.913, 0.373, 19.11], [6.681, 2.236, 17.655], [7.729, 0.311, 14.113], [2.831, 7.611, 18.066], [2.803, 10.203, 16.718], [5.614, 4.805, 15.47], [10.399, 8.842, 19.611], [5.61, 0.632, 16.105], [5.288, 1.866, 20.151], [3.081, 7.07, 14.334], [5.656, 9.512, 14.778], [3.474, 9.24, 16.015], [4.874, 5.55, 19.589], [9.494, 8.003, 13.951], [8.659, 0.754, 15.068], [1.899, 9.806, 20.105], [9.389, 10.426, 15.841], [4.126, 2.414, 15.125], [8.079, 6.764, 11.306]]}, "run_times": ["melt and quench of 2 cells with the learned potential PET-MAD, 64 runs (165 atoms): 2,127 to 4,550 s each on 4 vCPUs (AMD EPYC, Intel Xeon).", "r²SCAN relaxation, 126 runs (165 atoms): 375 to 9,217 s each on 16 vCPUs (AMD EPYC, Intel Xeon).", "HSE06 single point, 3 runs (165 atoms): 893 to 955 s each on 16 vCPUs (Intel Xeon).", "r²SCAN relaxation, with no result as it passed its time limit: 21,604 s on 16 vCPUs (Intel Xeon)."]}